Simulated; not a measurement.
{"formula": "BaPtZnGe2", "space_group": "I-4m2", "property": "orbital make-up of the electronic states", "method": {"name": "r²SCAN, with Löwdin's projections of the states", "program": "our DFT code", "known_error": "In our tests on 61 crystals, our DFT code and VASP agreed within 0.05 eV on a centre and 1 point on a share nine times in ten, but another choice of orbitals often changes a share by 10 to 60% of itself, and typically moves a centre by 0.1 eV, or by 0.3 for an early metal's d and 0.7 for a metal's p."}, "notes": ["Our DFT code projects the states on free atoms' orbitals, made orthogonal by Löwdin's method, and our own script averages over energy, so counts and shares are approximate.", "A shell's centre is the mean energy of the middle 80% of its filled states, over all its element's atoms, and its marks are the means around their 10% and 90% points. Its count includes its share of the bonds, so a formally empty shell has one too.", "In our tests against measurement (in arXiv:1505.05245 and arXiv:2007.11150), r²SCAN put the d states of Zn and Cd 1.6 to 3.2 eV too high.", "Energies are from the Fermi level, and states are counted down to −12 eV, or −17 for Ba 5p, Zn 3d, Ge 4s and Ge 4p. A shell may have gaps between its marks, so its centre is a mean and needn't be a level. Weight in a distant band can pull a mark far out, and the centre too.", "Densities of states are of both spins, and are converged to about 5%, except beside narrow peaks and in dips. Those at the Fermi level are averaged over about 0.1 eV, so beside a steep edge they take in its tail.", "The rest of the states lies in shells that aren't named, such as most elements' outer s, or in no orbital, as between the atoms. Most metals' empty p shells aren't projected on, so their neighbours' counts and shares take in part of that weight.", "The empty d shell of Ba is projected on for the shares, and not for the counts.", "The d shell of Ba is wide enough to take in part of the neighbours' states, so its weight at the Fermi level can be too high.", "These states are calculated without spin–orbit coupling, which would split Ba 5p and Pt 5d."], "values": {"filled_shells": {"Ba 5p": {"electrons_per_atom": 6.0, "centre_eV": -13.28, "lower_mark_eV": -13.5, "upper_mark_eV": -12.0}, "Pt 5d": {"electrons_per_atom": 9.1, "centre_eV": -3.28, "lower_mark_eV": -4.8, "upper_mark_eV": -1.3}, "Zn 3d": {"electrons_per_atom": 10.0, "centre_eV": -7.53, "lower_mark_eV": -7.9, "upper_mark_eV": -7.2}, "Ge 4s": {"electrons_per_atom": 1.7, "centre_eV": -8.48, "lower_mark_eV": -10.3, "upper_mark_eV": -2.5}, "Ge 4p": {"electrons_per_atom": 3.4, "centre_eV": -2.88, "lower_mark_eV": -6.5, "upper_mark_eV": -0.5}}, "states_at_the_fermi_level_per_eV_per_atom": 0.38, "mean_states_per_eV_per_atom_in_ranges_from_the_fermi_level": {"−1.5 to 0 eV": 0.5, "−0.3 to 0 eV": 0.47, "0 to 0.3 eV": 0.33, "0 to 1.5 eV": 0.3}, "shares_at_the_fermi_level_percent": {"Ge 4p": 46, "Ba 5d": 22, "Pt 5d": 17, "Ge 4s": 5, "Zn 3d": 1, "the rest": 9}, "states_at_the_fermi_level_per_eV_per_atom_of_its_element": {"Ba 5d": 0.42, "Pt 5d": 0.33, "Zn 3d": 0.018, "Ge 4s": 0.046, "Ge 4p": 0.44}}, "structure": {"cell": {"a": 4.412, "c": 11.049}, "sites": [["Ba", "2a", 0, 0, 0], ["Pt", "2c", 0, 0.5, 0.25], ["Zn", "2d", 0, 0.5, 0.75], ["Ge", "4e", 0, 0, 0.3675]], "relaxed_in": "r²SCAN", "starting_structure": "a calculated one from the Alexandria database"}, "ground_state": {"method": "r²SCAN", "program": "our DFT code", "energy_above_hull_meV_per_atom": 81, "magnetic_order": "none"}, "notes_on_the_results": {"notes": ["Within 1.5 eV of the Fermi level the density of states, per eV and atom and averaged over about 0.1 eV, is highest (0.76) at −0.70 eV. It stays above half of that from −2.12 to +0.03 eV, which reaches beyond those 1.5 eV. Within 1.5 eV of the Fermi level it is lowest (0.19) at +1.00 eV."]}, "run_times": {"this_property": ["Our DFT code, r²SCAN single point with density of states, 2 runs (5 atoms, 9×9×9 k-mesh, 16×16×16 k-mesh for the density of states): 63 to 76 s each on 4 vCPUs (AMD EPYC).", "Of these, the runs added for the analysis of the shells (methods run: r²SCAN) used 4.2 vCPU-minutes.", "Of these, the runs added for the analysis of the Fermi level (methods run: r²SCAN) used 5.1 vCPU-minutes.", "A calculation may also rest on runs that weren't added for it."]}}